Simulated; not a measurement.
{"formula": "Sr3Pt7B2", "space_group": "R-3m", "property": "Bader charges", "method": {"name": "r²SCAN, with Bader's analysis of the density", "program": "our DFT code", "known_error": "In our tests on over 100 crystals, our DFT code's and VASP's mean charges of an element differed by 0.01 e in the median, and by about 0.3 e at most, in perchlorates, where our DFT code's match a calculation with all the electrons."}, "notes": ["Sites are numbered by element in the order of the structure's list, and are given only where an element's atoms differ by 0.05 e or more.", "A Bader charge is not an oxidation state: in a salt it's usually smaller, and in an alloy it also counts how the atoms share the space.", "Our own script averages the atoms' charges, and gives any maximum of the density on a bond between two like atoms of a non-metal or metalloid to those atoms.", "Electrons between the atoms, as in an electride, count as an atom's unless the density has a maximum there.", "The values leave out spin–orbit coupling."], "values": {"mean_charges_e": {"Sr": 1.39, "Pt": -0.69, "B": 0.32}, "charges_of_unlike_sites_e": {"Pt1": -0.8, "Pt2": -0.67}, "mean_basin_volumes_Å3": {"Sr": 16.7, "Pt": 20.9, "B": 6.4}}, "structure": {"cell": {"a": 5.595, "c": 23.135}, "sites": [["Sr", "3a", 0, 0, 0], ["Sr", "6c", 0, 0, 0.1441], ["Pt", "3b", 0, 0, 0.5], ["Pt", "18h", 0.1647, 0.8353, 0.3979], ["B", "6c", 0, 0, 0.3304]], "relaxed_in": "r²SCAN", "starting_structure": "a calculated one, made by putting other elements into a structure from the Materials Project or the Crystallography Open Database and relaxing it with the learned potential PET-OMat"}, "ground_state": {"method": "r²SCAN", "program": "our DFT code", "energy_above_hull_meV_per_atom": 0, "magnetic_order": "none"}, "run_times": {"this_property": ["Our DFT code, r²SCAN single point with Bader charges (12 atoms, 500 k-points): 44 s on 4 vCPUs (AMD EPYC)."]}}